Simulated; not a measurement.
{"formula": "SrIrGa4", "space_group": "Pmma", "property": "plasma frequency and Fermi velocity", "method": {"name": "r²SCAN", "program": "The DFT code and BoltzTraP2 26.3.1", "known_error": "In our tests on 28 metals, its plasma frequencies missed the measured ones by 13% in the median and were mostly too high, most of all in the magnets Fe and FeSn, at 1.7 and 2.6 times the measured."}, "notes": ["BoltzTraP2 interpolated the bands from 1020 irreducible k-points. The sums over the Fermi surface are at 300 K, without spin–orbit coupling. The plasma frequency is Drude's, unscreened. All electrons are taken to have one mean free path λ, which isn't calculated. Correlations that make electrons heavier are left out."], "values": {"plasma_frequency_eV": 3.8, "rms_fermi_velocity_1e5_m_per_s": 6.33, "resistivity_times_mean_free_path_1e-16_ohm_m2": 22.8, "lowest_plasma_frequency_eV": 3.14, "highest_plasma_frequency_eV": 4.48, "resistivity_times_mean_free_path_along_best_axis_1e-16_ohm_m2": 17.3, "resistivity_times_mean_free_path_along_worst_axis_1e-16_ohm_m2": 31.5}, "structure": {"cell": {"a": 7.876, "b": 4.094, "c": 7.253}, "sites": [["Sr", "2e", 0.25, 0, 0.3839], ["Ir", "2e", 0.25, 0, 0.8163], ["Ga", "2a", 0, 0, 0], ["Ga", "2f", 0.25, 0.5, 0.0552], ["Ga", "4j", 0.0672, 0.5, 0.7018]], "relaxed_in": "r²SCAN", "starting_structure": "a calculated one, made by putting other elements into a structure from the Materials Project or the Crystallography Open Database and relaxing it with the learned potential PET-OMat"}, "ground_state": {"method": "r²SCAN", "program": "dft", "energy_above_hull_meV_per_atom": 37, "magnetic_order": "none"}, "notes_on_the_results": {"notes": ["The plasma frequency is 4.48 eV along b, 3.65 along a and 3.14 along c, with a root mean square of 3.80. On their own k-mesh, these sums have 0.27 states per eV and atom at the Fermi level.", "The resistivity times λ is 17.3 × 10⁻¹⁶ Ω m² along b, 24.0 along a and 31.5 along c, with a harmonic mean of 22.8."]}, "run_times": {"this_property": ["r²SCAN single point with band energies, 7 runs (12 atoms, 192 k-points): from 13 s (bands at 69 k-points) to 34 s (bands at 1,020 k-points) on 16 vCPUs (AMD EPYC), summing to 2.2 min.", "BoltzTraP2, band interpolation and Boltzmann transport, 4 runs (12 atoms): from 5 s (5 bands, 69 irreducible k-points) to 9 s (5 bands, 1,020 irreducible k-points) on 4 vCPUs (AMD EPYC), summing to 26 s.", "Together these used 37 vCPU-minutes."]}}